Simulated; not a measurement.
{"formula": "Sr5Ti5O13", "space_group": "P-1", "property": "orbital make-up of the electronic states", "method": {"name": "r²SCAN+U (U = 1.4 eV on Ti), with Löwdin's projections of the states", "program": "our DFT code", "known_error": "In our tests on eleven compounds of Cr to Ni, VASP's U, which acts on other orbitals than our DFT code's, gave the d states 1 to 9 points more of the valence edge, in one made the lowest empty state another band's, and moved the d states' centre up by up to 0.4 eV and the anion's p down by up to 0.6 in the five where those were compared, while another choice of orbitals often changes a share by 10 to 60% of itself."}, "notes": ["Our DFT code projects the states on free atoms' orbitals, made orthogonal by Löwdin's method, and our own script averages over energy, so counts and shares are approximate.", "A shell's centre is the mean energy of the middle 80% of its filled states, over all its element's atoms, and its marks are the means around their 10% and 90% points. Its count includes its share of the bonds, so a formally empty shell has one too.", "What a shell has below the lowest energy that is counted, as in the 2s bands of N, O and F, is left out, so its count can be short.", "Energies are from the valence-band top, and states are counted down to −12 eV. A shell may have gaps between its marks, so its centre is a mean and needn't be a level. Weight in a distant band can pull a mark far out, and the centre too.", "The U lowers the filled states of the shell that it acts on and raises the empty ones, so these figures depend on its size.", "The shares of the highest filled and the lowest empty state are means over any states that are degenerate with them. Those within 0.3 eV can differ, since a flatter band nearby can outweigh that state.", "The rest of the states lies in shells that aren't named, such as most elements' outer s, or in no orbital, as between the atoms. Most metals' empty p shells aren't projected on, so their neighbours' counts and shares take in part of that weight.", "The empty d shell of Sr is projected on for the shares, and not for the counts.", "The d shell of Sr is wide enough to take in part of the neighbours' states, so its weight in the filled states can be too high.", "The remaining notes are on the crystal's structure and ground state.", "r²SCAN+U can choose the wrong magnetic order, or give one to a crystal that really has none.", "A U can give moments to a compound with one d electron that really has none, as it does the metal SrVO₃, and VO₂, whose ions really pair."], "caution": "The crystal's structure or ground state is in some doubt; see the notes after the results.", "values": {"filled_shells": {"Ti 3d": {"electrons_per_atom": 2.1, "centre_eV": -4.88, "lower_mark_eV": -6.8, "upper_mark_eV": -0.6}, "O 2p": {"electrons_per_atom": 5.1, "centre_eV": -5.14, "lower_mark_eV": -6.6, "upper_mark_eV": -3.6}}, "shares_within_0.3_eV_of_the_valence_band_top_percent": {"Ti 3d": 54, "O 2p": 20, "Sr 4d": 14, "the rest": 12}, "shares_within_0.3_eV_of_the_conduction_band_bottom_percent": {"Ti 3d": 91, "O 2p": 4, "Sr 4d": 4, "the rest": 1}, "shares_of_the_highest_filled_state_percent": {"Ti 3d": 61, "O 2p": 20, "Sr 4d": 11, "the rest": 8}, "shares_of_the_lowest_empty_state_percent": {"Ti 3d": 93, "Sr 4d": 5, "O 2p": 2, "the rest": 1}}, "structure": {"cell": {"a": 5.581, "b": 6.809, "c": 8.735, "alpha": 76.15, "beta": 71.01, "gamma": 90.85}, "sites": [["Sr", "1a", 0, 0, 0], ["Sr", "2i", 0.2012, 0.8026, 0.6022], ["Sr", "2i", 0.4007, 0.5832, 0.1992], ["Ti", "1c", 0, 0.5, 0], ["Ti", "2i", 0.207, 0.2916, 0.6072], ["Ti", "2i", 0.3953, 0.0988, 0.1952], ["O", "1h", 0.5, 0.5, 0.5], ["O", "2i", 0.0959, 0.4356, 0.7808], ["O", "2i", 0.1243, 0.8724, 0.2913], ["O", "2i", 0.1952, 0.289, 0.0804], ["O", "2i", 0.2679, 0.2133, 0.4014], ["O", "2i", 0.3035, 0.7034, 0.9163], ["O", "2i", 0.38, 0.0973, 0.7026]], "relaxed_in": "r²SCAN+U (U = 1.4 eV on Ti)", "starting_structure": "a calculated one from the Materials Project"}, "ground_state": {"method": "r²SCAN+U", "program": "our DFT code", "energy_above_hull_meV_per_atom": 62, "magnetic_order": "antiferromagnetic"}, "notes_on_the_results": {"notes": ["The remaining notes are on the crystal's structure and ground state.", "The lowest calculated mixture of competing phases rests on the fitted energy of Ti, with which that metal's compounds are usually off by 0.1 eV for each of its atoms, and seldom by over 0.3. Alloys and other metal-rich compounds of Ti are left out in r²SCAN+U, and one of them might lower the mixture.", "The electrons with a U may settle in several states, and this is the lowest that a search found in this cell."]}, "run_times": {"this_property": ["Our DFT code, r²SCAN+U single point with density of states, 2 runs (46 atoms, 4×4×4 k-mesh, 7×7×7 k-mesh for the density of states, spin-polarised): 5.9 to 6.2 min each on 16 vCPUs (AMD EPYC).", "Of these, the runs added for the analysis of the shells (methods run: r²SCAN+U) used 99 vCPU-minutes.", "Of these, the runs added for the analysis of the band edges (methods run: r²SCAN+U) used 94 vCPU-minutes.", "A calculation may also rest on runs that weren't added for it."]}}